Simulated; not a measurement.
{"formula": "La7GaBi2N2", "space_group": "I4/mmm", "property": "surface energy and work function", "of": {"face": "(1 0 3)", "terminations": ["La, with N at 1.20 Å beneath it as cut", "La, with Ga at 0.32 Å and N at 1.20 Å beneath it as cut"]}, "method": {"name": "r²SCAN+rVV10 on a slab", "program": "dft"}, "notes": ["The cut isn't flat, but goes round some atoms.", "The cut breaks 10.4 La–Bi (3.41 to 3.55 Å), 10.4 La–La (3.44 to 3.73 Å), 7.8 La–Ga (3.44 to 3.55 Å) and 2.6 La–N (2.53 Å) bonds per nm², for the two new faces together.", "The slab's two sides differ, so its energy and stress are their means, and any pair of numbers is in the order of the terminations.", "The slab is bare and stoichiometric. A learned potential (PET-OMat) chose its cut and starting positions, from which r²SCAN+rVV10 relaxed it, with its middle held.", "The values leave out spin–orbit coupling."], "caution": "Some of these results are doubtful; see the notes after them.", "values": {"mean_surface_energy_J_per_m2": null, "work_function_eV": null}, "structure": {"cell": {"a": 5.013, "c": 26.811}, "sites": [["La", "2a", 0, 0, 0], ["La", "4e", 0, 0, 0.1909], ["La", "8g", 0, 0.5, 0.0881], ["Ga", "2b", 0, 0, 0.5], ["Bi", "4e", 0, 0, 0.3182], ["N", "4e", 0, 0, 0.0998]], "relaxed_in": "r²SCAN+rVV10", "starting_structure": "a calculated one from the Alexandria database", "slab": {"atoms": 36, "thickness_A": 13.1, "surface_cell": {"a": 5.01, "b": 15.57, "gamma": 99.3}}}, "ground_state": {"method": "r²SCAN+rVV10", "program": "dft", "energy_above_hull_meV_per_atom": 19, "magnetic_order": "none"}, "notes_on_the_results": {"notes": ["More than 3.5 Å below the face, neighbouring atoms move 0.5 Å against each other as the slab relaxes, so it may no longer be a piece of this crystal. So its figures are unreliable, and none is given as a value."], "on_the_method": {"known_error": "None applies, since it gives no value."}}, "run_times": {"this_property": ["The learned potential PET-OMat, first guess at the structure, which DFT may not use (12 atoms): 12 s on 4 vCPUs (AMD EPYC).", "The learned potential PET-OMat, screening and relaxations of candidate slabs, 4 runs: from 67 s (at most 96 atoms, 1 face) to 5.0 min (at most 96 atoms, 13 faces) on 16 vCPUs, summing to 10 min.", "r²SCAN+rVV10 relaxation in a fixed cell, 6 runs (cell with vacuum): from 16 s (12 atoms, 64 k-points, 4 steps) to 6.9 min (72 atoms, 12 k-points, 7 steps) on 16 vCPUs, summing to 25 min.", "r²SCAN+rVV10 single point (12 atoms, 121 k-points, cell with vacuum): 40 s on 4 vCPUs (Intel Xeon).", "r²SCAN+rVV10 single point, 10 runs: from 21 s (12 atoms, 605 k-points) to 9.6 min (72 atoms, 24 k-points, cell with vacuum) on 16 vCPUs, summing to 38 min.", "Together these used 20 vCPU-hours.", "These runs were for 6 cuts of its faces together."]}}